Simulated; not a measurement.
{"formula": "MgAlCrO4", "space_group": "Imma", "property": "lattice thermal conductivity", "of": {"temperature_K": 300}, "method": {"name": "the phonons' Boltzmann equation with three-phonon, four-phonon and isotope scattering but none by spins, and wave-like tunnelling between branches, on forces from r²SCAN+U", "program": "The DFT code, phono3py 4.13 and FourPhonon 1.3, with our own scripts for the force constants", "known_error": "In our test of r²SCAN near 300 K on 44 crystals that are bonded in three dimensions, it lay typically 13% above single crystals' measured values and 50% above polycrystals', and one in ten was off by a factor of 2. None of those was a metal or a magnet, or held hydrogen."}, "notes": ["The conductivity is a mean over directions, for the perfect lattice as it is at 0 K, whether or not that survives to this temperature.", "The force constants were fitted to the forces in 50 randomly displaced supercells, with Born charges found by perturbation theory with PBEsol+U, on the crystal as relaxed in that, with a U of 2.8 eV on Cr.", "The forces are those of the antiferromagnetic state that was calculated, at 0 K. Heat that the spins carry is left out, and so is their scattering of phonons. That scattering would lower the lattice's part, above all where the spins are disordered. In our test at 300 K, MnF₂, MnO and MnTe, and NiO and Fe₂O₃ with a U, came out at 0.7 to 1.4 times their measured conductivities, but Cr₂O₃ at 3.4 times.", "The strongest bonds set the cubic forces' share, which says little of a loosely held atom.", "The carriers' medians are weighted by the heat that each mode carries, and that of the free path needn't be the product of the other two. These medians follow whichever modes still carry the heat, so more scattering can raise them.", "Branches are counted from the lowest at each wavevector.", "The phonons' mesh has 490 wavevectors, and a listed mode's share of the heat is that of all its equivalent wavevectors together. The modes nearest Γ also stand for the longer waves that the mesh misses, so their shares, and those of the lowest frequencies, depend on the mesh.", "Tunnelling between branches is in the conductivity, and is left out of the shares of the heat and of the medians.", "The grains' walls are taken to scatter every phonon. The values by axis within one grain include tunnelling.", "The crystal is taken as perfectly ordered, and any mixing of its elements on one kind of site, as in a solid solution, would usually lower the conductivity, and greatly if their masses differ widely.", "An element's sites are numbered in the order in which the structure lists them.", "The heat capacity and the diffusivity too are the vibrations' alone.", "Wavevectors q are in the reciprocal axes of the conventional cell.", "The remaining notes are on the crystal's structure and ground state.", "In our tests on oxides, the gap in r²SCAN with a U missed measured ones by 0.5 eV on average, and was about as often too wide as too narrow.", "r²SCAN+U can choose the wrong magnetic order, or give one to a crystal that really has none."], "values": {"conductivity_W_per_m_K": 42, "conductivity_by_axis_W_per_m_K": {"a": 38, "b": 44, "c": 43}, "isotopically_pure_conductivity_W_per_m_K": 42, "conductivity_in_100_nm_grains_W_per_m_K": 18, "conductivity_by_axis_within_one_100_nm_grain_W_per_m_K": {"a": 18, "b": 19, "c": 18}, "frequency_below_which_heat_is_carried_in_100_nm_grains_cm-1": {"50%": 150, "90%": 375}, "percent_of_heat_by_the_lowest_three_branches_in_100_nm_grains": 71, "lattice_thermal_diffusivity_mm2_per_s": 15, "isochoric_heat_capacity_MJ_per_m3_K": 2.86, "heat_carriers": {"median_free_path_nm": 130, "median_speed_km_per_s": 5.1, "median_lifetime_ps": 25, "percent_of_heat_capacity_that_carries_half_the_heat": 0.98}, "frequency_below_which_heat_is_carried_cm-1": {"50%": 108, "90%": 255}, "percent_of_heat_by_frequency_cm-1": {"0 to 50": 13, "50 to 100": 31, "100 to 150": 27, "150 to 200": 14, "200 to 250": 4, "250 to 300": 3, "300 to 350": 2, "350 to 400": 2, "over 400": 4}, "percent_of_heat_by_branch": {"1": 25, "2": 38, "3": 23, "4": 1, "5": 2, "6": 1, "7 to 42": 10}, "modes_that_carry_the_most_heat": [{"branch": 3, "at": "q = (0, 1/7, 0)", "equivalent_wavevectors": 2, "frequency_cm-1": 73, "speed_km_per_s": 8.7, "lifetime_ps": 71, "percent_of_heat": 2.9}, {"branch": 2, "at": "q = (0, 1/7, 0)", "equivalent_wavevectors": 2, "frequency_cm-1": 46, "speed_km_per_s": 5.6, "lifetime_ps": 160, "percent_of_heat": 2.8}, {"branch": 2, "at": "q = (1/7, 0, 0)", "equivalent_wavevectors": 2, "frequency_cm-1": 47, "speed_km_per_s": 5.6, "lifetime_ps": 160, "percent_of_heat": 2.8}, {"branch": 2, "at": "q = (0, 0, 1/5)", "equivalent_wavevectors": 2, "frequency_cm-1": 46, "speed_km_per_s": 5.6, "lifetime_ps": 160, "percent_of_heat": 2.6}, {"branch": 1, "at": "q = (0, 0, 1/5)", "equivalent_wavevectors": 2, "frequency_cm-1": 45, "speed_km_per_s": 5.5, "lifetime_ps": 150, "percent_of_heat": 2.5}, {"branch": 2, "at": "q = (1/7, 1/7, 1/5)", "equivalent_wavevectors": 8, "frequency_cm-1": 78, "speed_km_per_s": 5.4, "lifetime_ps": 49, "percent_of_heat": 2.3}, {"branch": 3, "at": "q = (0, 1/7, 1/5)", "equivalent_wavevectors": 4, "frequency_cm-1": 108, "speed_km_per_s": 9.0, "lifetime_ps": 31, "percent_of_heat": 2.3}, {"branch": 3, "at": "q = (1/7, 0, 1/5)", "equivalent_wavevectors": 4, "frequency_cm-1": 108, "speed_km_per_s": 9.0, "lifetime_ps": 30, "percent_of_heat": 2.3}], "heat_capacity_weighted_anharmonic_linewidth_percent_of_frequency": 0.56, "cubic_forces_at_classical_thermal_displacements_percent_of_harmonic": 13, "four_phonon_percent_of_heat_carrying_phonons_scattering": 2, "tunnelling_percent_of_conductivity": 1}, "structure": {"cell": {"a": 5.765, "b": 5.825, "c": 8.265}, "sites": [["Mg", "4e", 0, 0.25, 0.6254], ["Al", "4c", 0.25, 0.25, 0.25], ["Cr", "4a", 0, 0, 0], ["O", "8h", 0, 0.0296, 0.2412], ["O", "8i", 0.2331, 0.25, 0.0198]], "relaxed_in": "r²SCAN+U (U = 1 eV on Cr)", "starting_structure": "a calculated one, made by putting other elements into a structure from the Materials Project or the Crystallography Open Database and relaxing it with the learned potential PET-OMat"}, "ground_state": {"method": "r²SCAN+U", "program": "dft", "energy_above_hull_meV_per_atom": 2, "magnetic_order": "antiferromagnetic"}, "notes_on_the_results": {"notes": ["The conductivity would be 2% higher without four-phonon scattering, and unchanged in the relaxation-time approximation.", "Our own correction for the longest sound waves, which phono3py's mesh samples poorly, gives 15% of the conductivity.", "By the fitted force constants, the lowest optical mode at Γ is 224 cm⁻¹, with 65% of its kinetic energy on Cr, 20% on O (17% on O1) and 14% on Al; and the lowest mode of the waves that double the cell, at q = (1/2, 0, 1/2), is 122 cm⁻¹, moving the atoms mostly along b, with 46% of its kinetic energy on Cr and 36% on O (24% on O2 and 12% on O1). A mode can be low because its atoms are heavy, so these shares needn't show which atom is held most loosely.", "A separate calculation of its harmonic spectrum, by frozen waves, found no imaginary mode at its own wavevectors."]}, "run_times": {"this_property": ["Drawing of randomly displaced supercells: 2 s on 4 vCPUs (AMD EPYC).", "r²SCAN+U single point, 54 runs (spin-polarised): from 17 s (84 atoms, 2×2×2 k-mesh) to 75 s (140 atoms, 2×2×2 k-mesh) on 16 vCPUs (AMD EPYC), summing to 33 min.", "PBEsol+U single point (28 atoms, 36 k-points, spin-polarised): 13 s on 4 vCPUs (AMD EPYC).", "PBEsol+U single point (28 atoms, 150 k-points, spin-polarised): 12 s on 16 vCPUs (AMD EPYC).", "PBEsol+U relaxation (28 atoms, 36 k-points, spin-polarised, 5 steps): 10 s on 16 vCPUs (AMD EPYC).", "PBEsol+U single point with band energies, 2 runs (28 atoms, 150 k-points, spin-polarised): 16 s (bands at 26 k-points) and 22 s (bands at 72 k-points) on 16 vCPUs (AMD EPYC).", "PBEsol+U DFPT permittivity and Born charges with their ground state (28 atoms, 36 k-points, further k-points of its own for the field's response, spin-polarised): 35 s on 16 vCPUs (AMD EPYC).", "phono3py and FourPhonon, phonon Boltzmann transport with three-phonon scattering and randomly sampled four-phonon processes, after a fit of force constants to given forces (14 atoms, 490 three-phonon q-points): 3.5 min on 16 vCPUs (Intel Xeon).", "Together these used 10 vCPU-hours."]}}